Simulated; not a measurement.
{"formula": "PbTe", "space_group": "Fm-3m", "property": "the elastic constants, and the bulk, shear and Young's moduli, in a hybrid", "method": {"name": "small strains in a hybrid, starting from the crystal as relaxed in B3LYP", "program": "dft", "run_in": "B3LYP", "as_run": ["The DFT code strained the relaxed crystal in B3LYP. Its stresses are corrected for a coarse k-mesh by runs of r²SCAN."], "in_general": "The crystal is strained slightly along each independent direction, in the hybrid that relaxed it and its own magnetic order. Each cell's atoms are relaxed on a coarse k-mesh, and r²SCAN's change of stress on a fine one corrects for that, except in a magnetic or correlated insulator, or where a strain nearly closes r²SCAN's gap. The moduli are Hill's means at 0 K. The DFT code relaxes the crystal and each strained cell's atoms, and gives the stresses. Our own scripts combine them and fit the constants."}, "notes": ["The DFT code strained the relaxed crystal in B3LYP. Its stresses are corrected for a coarse k-mesh by runs of r²SCAN."], "structure": {"cell": {"a": 6.667}, "sites": [["Pb", "4a", 0, 0, 0], ["Te", "4b", 0.5, 0.5, 0.5]], "relaxed_in": "B3LYP", "starting_structure": "a measured one from the Crystallography Open Database"}, "values": {"bulk_modulus_in_GPa": 36, "shear_modulus_in_GPa": 23, "Young's_modulus_in_GPa": 58}, "notes_on_the_results": {"notes": ["Elastic constants in GPa (atoms relaxed under strains of about 1%): C₁₁ = 91.7, C₁₂ = 8.3, C₄₄ = 15.5.", "A polycrystal, by Hill's mean: bulk modulus 36.1 GPa, shear modulus 23.4 GPa, Young's modulus 57.7 GPa, Poisson's ratio 0.23.", "Held at the hybrid's lattice and not its own, and with its atoms relaxed, r²SCAN gives a bulk modulus of 32.1 GPa and a shear modulus of 22.8 GPa."]}, "run_times": {"this_calculation": ["r²SCAN relaxation in a fixed cell for the elastic constants, 3 runs (2 atoms, 6×6×6 k-mesh, 1 step): 2 to 7 s each on 4 vCPUs, summing to 16 s.", "B3LYP relaxation in a fixed cell for the elastic constants, 2 runs (2 atoms, 4×4×4 k-mesh, 1 step): 5 to 6 s each on 16 vCPUs (AMD EPYC).", "r²SCAN single point for the elastic constants, 4 runs (2 atoms): from 1 s (4×4×4 k-mesh) to 2 s (6×6×6 k-mesh) on 4 vCPUs (AMD EPYC), summing to 5 s.", "Together these used 4.3 vCPU-minutes."]}}